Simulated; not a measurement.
{"formula": "Cd2SnSiAs4", "space_group": "I-4", "property": "point defect", "of": {"defect": "C on As's site"}, "method": {"name": "DD-RSH-CAM supercell at one k-point, with the atoms held where r²SCAN+rVV10 left them after a search in PBEsol, and corrected for its size", "program": "VASP 6.6.1, with our DFT code for the band gap and the permittivities, and pydefect 0.10.1 for the correction", "known_error": "Four deep acceptors' levels were 0.4 to 1.2 eV deeper than measured."}, "notes": ["Charges from +1 to −1 were calculated, in a supercell of 48 atoms whose images lie 11.1 Å apart. There, at one mean-value k-point, away from Γ, VASP relaxed eight defect structures with PBEsol, and then, with r²SCAN+rVV10, the best at each charge that the defect held. A relaxation stops, often at its first step in the second functional, once it is predicted to gain under 4 meV more in the first or 8 meV in the second, and that gain is counted. One that runs out of steps may have up to 50 meV left. The size correction (after Kumagai and Oba) uses a static permittivity of 15.1 to 15.3 by axis.", "Only the nearest neighbours are listed, so longer bonds may be left out.", "A shallow level's depth isn't the hybrid's own, since the model takes its mass and permittivity from the study in r²SCAN."], "caution": "Some of these results are doubtful; see the notes after them.", "structure": {"cell": {"a": 6, "c": 11.447}, "sites": [["Cd", "2a", 0, 0, 0], ["Cd", "2c", 0, 0.5, 0.25], ["Sn", "2b", 0, 0, 0.5], ["Si", "2d", 0, 0.5, 0.75], ["As", "8g", 0.2279, 0.2697, 0.6333]], "relaxed_in": "r²SCAN+rVV10", "starting_structure": "a calculated one, made by putting other elements into a structure from the Materials Project or the Crystallography Open Database and relaxing it with the learned potential PET-OMat"}, "values": {"host_band_gap_eV": 0.98, "stable_charges": [0, -1], "transition_levels": [{"charges": "0/-1", "above_valence_band_eV": 0.02, "below_conduction_band_eV": 0.97, "kind": "shallow acceptor"}]}, "ground_state": {"method": "r²SCAN+rVV10", "program": "our DFT code", "energy_above_hull_meV_per_atom": 2, "magnetic_order": "none"}, "notes_on_the_results": {"notes": ["VASP then ran DD-RSH-CAM on two of the defect's structures and on the perfect cell, with the atoms held. Those are the states that were stable in r²SCAN or might become so, and the hybrid hasn't tested any other charge. The valence-band top is the perfect cell's highest level, moved by r²SCAN's step from its k-point to the true top, and the gap of 1.0 eV is DD-RSH-CAM's by our DFT code. These values leave out spin–orbit coupling, which narrows the ground state's gap by 0.07 eV. DD-RSH-CAM's share of exact exchange falls from 100% at short range to 8% at long range, which is the inverse of the crystal's electronic permittivity, and is half way between at 0.4 Å.", "As the Fermi level rises through the gap, the defect's charge goes from 0 to −1. (0/−1) is shallow: no deeper state of its hole was found, and a hydrogen-like model with a calculated band mass of 0.28 free-electron masses binds it by roughly 0.017 eV. No positive state was found to be stable in the gap.", "Counting from the valence-band top, the study from r²SCAN+rVV10's energies, in HSE06's gap of 0.9 eV, has (0/−1) shallow, about 0.017 eV from the valence-band top by a hydrogen-like model.", "At a charge of −1, it has 1 Si at 1.83 Å, 1 Sn at 2.18 Å and 2 Cd at 2.26 to 2.29 Å, where As had 1 Si at 2.36 Å, 1 Sn at 2.61 Å and 2 Cd at 2.63 to 2.66 Å.", "In DD-RSH-CAM some of the charge is in a band at a charge of 0, so that state is left out.", "These further numbers aren't settled. A state at a charge of 0 isn't counted, since some of the charge is in a band. If it is counted, then by DD-RSH-CAM's own states, at 0 and −1, (0/−1) lies 0.04 eV above the valence-band top. The energy of so spread a hole depends on the cell. At its one k-point, the perfect crystal's highest filled level lies 0.26 eV below the valence-band top, and the hole gains up to 0.14 eV by exchange with itself.", "The remaining notes are on the crystal's structure and ground state.", "At its size, the gap in r²SCAN+rVV10 is typically 20 to 40% too narrow, by our tests, and can be under half the real one."]}, "run_times": {"this_property": ["Our DFT code, r²SCAN DFPT permittivity and Born charges with their ground state (8 atoms, 200 k-points, further k-points of its own for the field's response): 2.1 min on 16 vCPUs (AMD EPYC).", "Our DFT code, RPA@r²SCAN dielectric matrix at one q-point with its ground state (8 atoms, 4 k-points, 860 empty bands, 150 eV screening cutoff): 14 s on 16 vCPUs (AMD EPYC).", "Our DFT code, DD-RSH-CAM single point (8 atoms, 75 k-points): 59 s on 16 vCPUs (AMD EPYC).", "Our DFT code, DD-RSH-CAM's screened stand-in single point with band energies (8 atoms, 75 k-points, bands at 3 k-points): 92 s on 16 vCPUs (AMD EPYC).", "Our DFT code, r²SCAN single point, 2 runs (8 atoms): 10 s (4×4×4 k-mesh) and 17 s (200 k-points) on 4 vCPUs (AMD EPYC).", "Our DFT code, r²SCAN single point with band energies, 3 runs (8 atoms, 5×5×5 k-mesh): from 9 s (bands at 4 k-points) to 34 s (bands at 97 k-points) on 4 vCPUs (AMD EPYC), summing to 54 s.", "Our DFT code, HSE06 single point with band energies (8 atoms, 75 k-points, bands at 3 k-points): 76 s on 16 vCPUs (AMD EPYC).", "Our DFT code, r²SCAN DFPT Γ-point phonons, permittivity and Born charges with their ground state (8 atoms, 200 k-points, further k-points of its own for the field's response): 2.5 min on 16 vCPUs (AMD EPYC).", "pydefect, finite-size charge corrections, 8 runs: 2 to 3 s each on 4 vCPUs, summing to 17 s.", "Its runs, timed or not, include those on the perfect crystal, and the semilocal search for the defect's structures."]}}